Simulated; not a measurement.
{"formula": "WB", "space_group": "Cmcm", "property": "phonon-limited electrical resistivity", "method": {"name": "Harmonic phonons and their coupling to the electrons by linear response in r²SCAN, without spin–orbit coupling, and then the Boltzmann equation, whose result our own script scales to the converged plasma energy", "program": "dft", "known_error": "In our tests it gave 0.35 to 1.6 times the measured resistivities of 37 compounds, and typically 0.85 times."}, "notes": ["The mesh of phonons stands for a supercell 13 Å wide. The electrons' smearing of 0.4 eV, with which the phonons were calculated, can hide a weak charge-density wave. For the sums over the Fermi surface, the phonons and their coupling were interpolated onto a much denser mesh.", "The resistivity that is given without an axis is the inverse of the conductivity's mean over directions, the mean free path is a mean too, and the plasma energy a root mean square.", "Spin–orbit coupling is left out, which may matter with W.", "In our tests on 20 superconductors, λ in r²SCAN was typically 1.5 times the value inferred from experiment.", "The remaining notes are on the crystal's structure and ground state.", "A real form can lie above another if it is made at high pressure or temperature. DFT can also misrank two forms, as r²SCAN puts rutile above anatase, and hcp Co above bcc."], "caution": "Some of these results are doubtful; see the notes after them.", "structure": {"cell": {"a": 3.161, "b": 8.456, "c": 3.096}, "sites": [["W", "4c", 0, 0.1446, 0.25], ["B", "4c", 0, 0.4387, 0.25]], "relaxed_in": "r²SCAN", "starting_structure": "a calculated one from the Materials Project"}, "values": {"resistivity_300K_microohm_cm": 13, "resistivity_by_axis_300K_microohm_cm": {"a": 16, "b": 12, "c": 11}, "resistivity_rise_300K_percent_per_K": 0.4, "resistivity_77K_microohm_cm": 1.7, "resistivity_of_8nm_wire_along_best_of_three_axes_300K_microohm_cm": 19, "current_weighted_mean_free_path_300K_nm": 6.2, "drude_lifetime_300K_fs": 6.8, "electronic_thermal_conductivity_by_wiedemann_franz_300K_W_per_m_K": 56, "plasma_energy_eV": 7.4, "plasma_energy_by_axis_eV": {"a": 6.6, "b": 7.4, "c": 8.2}, "root_mean_square_fermi_speed_1e6_m_per_s": 0.76, "states_of_both_spins_at_fermi_level_per_eV_per_atom": 0.38, "electron_phonon_coupling_lambda": 0.67, "transport_electron_phonon_coupling": 0.7, "phonon_energy_below_which_half_of_the_transport_coupling_lies_meV": 19, "phonon_energy_below_which_half_of_the_resistivity_at_77K_lies_meV": 17}, "measured": ["Measured: resistivity 25 μΩ cm (β, orthorhombic Bf CrB-type).", "Measured: resistivity 86 μΩ cm (β)."], "ground_state": {"method": "r²SCAN", "program": "dft", "energy_above_hull_meV_per_atom": 15, "magnetic_order": "none"}, "notes_on_the_results": {"notes": ["In μΩ cm, the resistivity is 1207 times the transport coupling, λ_tr, over the square of the plasma energy in eV, times 0.88 for how fully 300 K excites the phonons, and times 0.97 for the rest: the current favours the states that scatter least, and the bands change within kT of the Fermi level. The rise with temperature and the value at 77 K are by Ziman's formula, which at 77 K lay 10 to 80% above the full Boltzmann equation in our tests.", "The wire is a square one along c, the best of three directions at right angles, whose walls scatter every electron diffusely. Wires in other directions may differ: in our two tests on cubic metals, they gave up to 7% more in NiAl, and about twice as much in ReO₃.", "The mean free path isn't scaled to the converged plasma energy, and its convergence with the mesh for the Fermi surface wasn't checked. With an eighth of the points on the mesh for the Fermi surface, the resistivity comes out within 1%, and the wire's differs by 1%. The full mesh's density of states is within 3% of the converged one. The phonons' own mesh wasn't refined. At q = (0, 0, 0.5), q = (0, 1, 0.5) and q = (0.5, 0.5, 0) in the reciprocal axes of the cell that is given, where a distortion would double the primitive cell, the phonons are merely interpolated, so an instability there could be missed.", "The remaining notes are on the crystal's structure and ground state.", "The crystal lies 15 meV per atom above another structure of this formula, a measured one (COD 9008954) in space group I4_1/amd."]}, "run_times": {"this_property": ["r²SCAN single point (4 atoms, 200 k-points): 4 s on 4 vCPUs (AMD EPYC).", "r²SCAN relaxation (4 atoms, 864 k-points, 6 steps): 14 s on 4 vCPUs (AMD EPYC).", "r²SCAN relaxation (4 atoms, 4,992 k-points, 5 steps): 10 s on 16 vCPUs (AMD EPYC).", "r²SCAN DFPT electron–phonon coupling with its ground state, Boltzmann resistivity and Eliashberg equations (4 atoms, 972 k-points, 36-point q-mesh, 18,432-point fine k- and q-mesh): 42 min on 60 vCPUs (Intel Xeon).", "Together these used 42 vCPU-hours."]}}